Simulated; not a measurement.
{"formula": "CaPdGa4", "space_group": "Pmma", "property": "electric field gradients and quadrupole couplings", "method": {"name": "r²SCAN", "program": "our DFT code", "known_error": "In our tests on 74 crystals, 83 quadrupole couplings of various elements lay typically 10% from the measured ones, and within 25% four times in five, though small ones can be far off."}, "notes": ["The gradients are for atoms at rest. Vzz is the tensor's principal value of largest size. A coupling is the size of eQVzz/h, for the isotope's tabulated quadrupole moment Q (Stone, IAEA, INDC(NDS)-0833, 2021). A site's number counts its element's sites in the structure's order.", "The gradient at Pd is what is left of large parts that cancel. In our repeats of gradients over 0.3 × 10²¹ V/m² that passed our other checks, our DFT code's and VASP's sizes differed by over a quarter at 3 of 36 sites of Pd and 12 of 55 of Pt."], "caution": "Some of these results are doubtful; see the notes after them.", "structure": {"cell": {"a": 7.713, "b": 4.087, "c": 7.076}, "sites": [["Ca", "2e", 0.25, 0, 0.3798], ["Pd", "2e", 0.25, 0, 0.7961], ["Ga", "2a", 0, 0, 0], ["Ga", "2f", 0.25, 0.5, 0.0615], ["Ga", "4j", 0.0573, 0.5, 0.6885]], "relaxed_in": "r²SCAN", "starting_structure": "a calculated one from the Alexandria database"}, "values": {"sites": {"Ca": {"Vzz_1e21_V_per_m2": -1.39, "asymmetry": 0.98, "isotope": "43Ca", "quadrupole_coupling_size_MHz": 1.37, "highest_NQR_line_MHz": 0.263}, "Pd": {"Vzz_1e21_V_per_m2": 2.03, "asymmetry": 0.76, "isotope": "105Pd", "quadrupole_coupling_size_MHz": 32.3, "highest_NQR_line_MHz": 8.91}, "Ga1": {"Vzz_1e21_V_per_m2": -10.8, "asymmetry": 0.09, "Vzz_axis": "towards a neighbouring Pd", "isotope": "69Ga", "quadrupole_coupling_size_MHz": 44.7, "highest_NQR_line_MHz": 22.4}, "Ga2": {"Vzz_1e21_V_per_m2": -0.68, "asymmetry": 0.13, "Vzz_axis": "along b", "isotope": "69Ga", "quadrupole_coupling_size_MHz": 2.8, "highest_NQR_line_MHz": 1.4}, "Ga3": {"Vzz_1e21_V_per_m2": 4.7, "asymmetry": 0.56, "Vzz_axis": "at 85° to its shortest bond (to Pd)", "isotope": "69Ga", "quadrupole_coupling_size_MHz": 19.4, "highest_NQR_line_MHz": 10.2}}}, "ground_state": {"method": "r²SCAN", "program": "our DFT code", "energy_above_hull_meV_per_atom": 95, "magnetic_order": "none"}, "notes_on_the_results": {"notes": ["At Ga2, a coarser mesh of k-points changes the gradient by 14%.", "By Löwdin's projections, Ga1's p orbital along the axis of Vzz holds 0.79 electrons, and the two across it 0.63 each on average; Ga2's p orbital along the axis of Vzz holds 0.71 electrons, and the two across it 0.69 each on average; Ga3's p orbital along the axis of Vzz holds 0.64 electrons, and the two across it 0.75 each on average. These counts move charge from anions to cations, so they compare only between sites with like neighbours, and to about 0.03 electron. In our tests an imbalance of under 0.2 electron followed the gradient poorly.", "At Ca and Pd, a coarser mesh of k-points may change the gradient by up to a quarter, or by 0.04 × 10²¹ V/m² where it is small.", "Where the asymmetry is near 1, Vzz's sign and axis say little.", "The remaining notes are on the crystal's structure and ground state.", "Another structure of this formula, one built by analogy with a form of CaPdIn₄, in space group Cmcm, lies 50 meV per atom below the crystal."]}, "run_times": {"this_property": ["Our DFT code, r²SCAN single point with electric field gradients, 2 runs (12 atoms): 10 s (840 k-points) and 15 s (400 k-points) on 16 vCPUs.", "Our DFT code, r²SCAN single point (12 atoms, 400 k-points): 28 s on 16 vCPUs (Intel Xeon).", "Together these used 14 vCPU-minutes."]}}